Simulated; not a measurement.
{"formula": "Ba3SrO4", "space_group": "Cmmm", "property": "relaxed structure and formation energy", "method": {"name": "r²SCAN", "program": "dft", "known_error": "On oxides and halides in our tests, it missed measured formation enthalpies by 0.07 eV per atom and volumes by 1% on average. Its competing phases and elements may have used one too. Put on one zero, their energies agreed within 0.13 meV per atom in nine of ten, but about one magnetic run in fifty ended in another state."}, "notes": ["A learned potential took the relaxation's first steps, and DFT finished it. No distortion of lower symmetry was looked for, except any that an order of spins or orbitals brings, so the crystal may be unstable against one.", "The hull is built from a list of measured and predicted phases of these elements, in the same method. Most of those were relaxed by a learned potential and then loosely by DFT, which in a few left the potential's cell as it was.", "A label such as Ba1 counts that element's sites, in the structure's order.", "The formation energy is relative to bcc Ba, fcc Sr (ferromagnetic in r²SCAN, unlike the real metal; the moments lower that metal by about 8 meV per Sr atom) and O₂ molecules.", "The gap in r²SCAN is typically 20 to 30% too narrow, by our tests."], "values": {"formation_energy_eV_per_atom": -2.79, "energy_above_hull_meV_per_atom": 24, "cohesive_energy_eV_per_atom": 5.2, "band_gap_eV": 2.44, "gap_is_direct": true, "least_direct_gap_eV": 2.44, "density_g_per_cm3": 5.77, "volume_Å3_per_atom": 20.27, "magnetic_order": "none", "dimensions_of_bonding": 3, "is_polar": false, "nearest_neighbours_Å": {"Sr–O": 2.66, "Ba–O": 2.73}, "neighbours": {"Ba1": "6 O (4 at 2.78 and 2 at 2.79 Å) [BaO₆ octahedron]", "Ba2": "6 O at 2.73 Å [BaO₆ octahedron]", "Sr": "6 O (2 at 2.66 and 4 at 2.68 Å) [SrO₆ octahedron]", "O1": "2 Sr at 2.68 Å and 4 Ba (2 at 2.73 and 2 at 2.78 Å)", "O2": "1 Sr at 2.66 Å and 5 Ba (4 at 2.73 and 1 at 2.79 Å)"}, "shortest_distances_of_other_pairs_Å": {"Ba–Ba": 3.85, "Sr–Sr": 3.85, "Ba–Sr": 3.86}, "lowest_mixture_of_other_formulas": [{"formula": "BaO", "space_group": "Fm-3m", "share_of_atoms": 0.75, "formation_energy_eV_per_atom": -2.759, "structure_is_from": "the Materials Project"}, {"formula": "SrO", "space_group": "Fm-3m", "share_of_atoms": 0.25, "formation_energy_eV_per_atom": -2.976, "structure_is_from": "the Materials Project"}], "energy_above_that_mixture_meV_per_atom": 24}, "structure": {"cell": {"a": 7.719, "b": 10.903, "c": 3.853}, "sites": [["Ba", "2a", 0, 0, 0], ["Ba", "4f", 0.25, 0.25, 0.5], ["Sr", "2b", 0.5, 0, 0], ["O", "4h", 0.2595, 0, 0.5], ["O", "4i", 0, 0.2559, 0]], "relaxed_in": "r²SCAN", "before_relaxation": {"source": "a calculated one from the Alexandria database", "space_group": "Cmmm", "cell": {"a": 7.803, "b": 11.045, "c": 3.898}, "sites": [["Ba", "2a", 0, 0, 0], ["Ba", "4f", 0.25, 0.25, 0.5], ["Sr", "2b", 0.5, 0, 0], ["O", "4h", 0.2597, 0, 0.5], ["O", "4i", 0, 0.2558, 0]]}}, "notes_on_the_results": {"notes": ["Through its 6 O, Ba1 shares edges with 10 Ba and 2 Sr, and corners with 6 Sr. Through its 6 O, Ba2 shares edges with 8 Ba and 4 Sr, and corners with 6 Ba (Ba–O–Ba 177°). Through its 6 O, Sr shares edges with 10 Ba and 2 Sr, and corners with 6 Ba.", "Another structure of this formula, one from the Materials Project in space group Pm-3m, lies 13 meV per atom above the crystal.", "The relaxed crystal is itself among the listed phases, one from Alexandria.", "No moments survive from a start with parallel spins.", "The band gap is direct, at the zone-boundary point k = (0, 1, 0.5). Here k is in the reciprocal axes of the conventional cell."]}, "run_times": {"relaxation_and_ground_state": ["The learned potential PET-MAD, first guess at the structure, which DFT may not use (8 atoms): 10 s on 4 vCPUs (Intel Xeon).", "r²SCAN single point, 2 runs (8 atoms): 7 s (54 k-points, spin-polarised) and 8 s (240 k-points) on 4 vCPUs (AMD EPYC).", "r²SCAN relaxation (8 atoms, 54 k-points, 4 steps): 8 s on 4 vCPUs (AMD EPYC).", "r²SCAN single point with band energies, 2 runs (8 atoms, 54 k-points): 6 s (bands at 20 k-points) and 12 s (bands at 82 k-points) on 4 vCPUs (AMD EPYC).", "Together these used 3.4 vCPU-minutes."]}}